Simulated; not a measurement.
{"formula": "ZnAl2S4", "space_group": "Fd-3m", "property": "Bader charges", "method": {"name": "r²SCAN, with Bader's analysis of the density", "program": "our DFT code", "known_error": "In our tests on over 100 crystals, our DFT code's and VASP's mean charges of an element differed by 0.01 e in the median, and by about 0.3 e at most, in perchlorates, where our DFT code's match a calculation with all the electrons."}, "notes": ["A Bader charge is not an oxidation state: in a salt it's usually smaller, and in an alloy it also counts how the atoms share the space.", "Our own script averages the atoms' charges, and gives any maximum of the density on a bond between two like atoms of a non-metal or metalloid to those atoms.", "The remaining notes are on the crystal's structure and ground state.", "The gap in r²SCAN is typically 20 to 30% too narrow, by our tests."], "structure": {"origin_choice": 2, "cell": {"a": 10.016}, "sites": [["Zn", "8a", 0.125, 0.125, 0.125], ["Al", "16d", 0.5, 0.5, 0.5], ["S", "32e", 0.2593, 0.2593, 0.2593]], "relaxed_in": "r²SCAN", "starting_structure": "a measured one from the Crystallography Open Database"}, "values": {"mean_charges_e": {"Zn": 0.99, "Al": 2.38, "S": -1.44}, "mean_basin_volumes_Å3": {"Zn": 13.3, "Al": 4.6, "S": 25.8}}, "ground_state": {"method": "r²SCAN", "program": "our DFT code", "energy_above_hull_meV_per_atom": 0, "magnetic_order": "none"}, "run_times": {"this_property": ["Our DFT code, r²SCAN single point with Bader charges (14 atoms, 6×6×6 k-mesh): 15 s on 4 vCPUs (AMD EPYC)."]}}